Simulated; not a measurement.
{"step": "Ru(tmm)(CO)* → Ru(tmm)* + CO*", "abbreviations": {"tmm": "trimethylenemethane, C4H6"}, "face": "Ru(0001)", "about": "Part of a network of reactions for the thermal atomic layer deposition of Ru on itself. The slab was cut from the crystal at rev-vdW-DF2's lattice (a = 2.711, c = 4.276 Å), and is 6.4 Å thick, with its lowest 50% of atoms held. In rev-vdW-DF2's tests of this slab with Cl, CO and an adatom, a finer k-mesh than the energies' moved an energy of adsorption by up to 0.01 eV (0.5%), a wider cell (where the site was the same) by 0.01 eV (0.6%), and more held layers by 0.07 eV (3.3%), where the percentages are of those energies' mean size.", "method": "Plane-wave PAW DFT in our DFT code. rev-vdW-DF2 made the structures and vibrations, from starts that learned potentials proposed, and r²SCAN+rVV10, optB88-vdW and RPBE are single points on those structures. optB88-vdW is close kin to rev-vdW-DF2, so their agreement shows little, and RPBE has no dispersion, so it binds large fragments too weakly. A star marks what is adsorbed. Each fragment is alone in its cell on a clean face, where a film that grows is crowded and rough. Energies are electronic, with no zero-point energy unless they say so. The slab is Ru64, with its lowest 32 atoms held, in a cell of 1.02 nm² by 25 Å, with a dipole correction. Its k-mesh is 2×2 shifted for structures and 3×3 shifted for energies, which are extrapolated from a Gaussian smearing of 0.2 eV. Each energy had a search for lower electronic states. rev-vdW-DF2's also tested for a magnet, and the other methods have spin only where it found one. Wavenumbers are with the slab held still, so by the reduced mass the stretch of a bond to one of its atoms is too low, by up to about half where that atom is much the lighter. Reactants and products are each at their lowest found, and apart, from runs that aren't among those timed here. Atoms count as bonded within 1.22 times the sum of their covalent radii plus 0.1 Å, and hollows of different stacking aren't told apart.", "search": "The learned potential PET-MAD began 18 scans and 40 guesses with the bonds half made, and refined the lowest, which it also tried at 24 other places. DFT tried 2 of the lowest paths, and a lower one may exist. Moves between sites and conformers are taken to be faster than the step. One calculator jumped between all these structures, which is the likely cause of any warning on its trajectory's energy.", "known_errors": ["Against 15 barriers of small molecules on Ru, Rh, Ir and NiAl, derived from measurements (three are those of functionals that match molecular beams, one of them RPBE), the mean absolute error was 0.41 eV (46% of the mean size) in rev-vdW-DF2, 0.50 (55%) in r²SCAN+rVV10, 0.35 (39%) in optB88-vdW and 0.16 (18%) in RPBE. On average rev-vdW-DF2 put the 7 from the gas 0.56 eV (77%) too low, the 5 splittings on the surface 0.29 eV (31%) too low and the 3 recombinations 0.28 eV (22%) too high. In rev-vdW-DF2, 29 differences between them of over 0.2 eV (0.87 on average) were 58% off, and 86% had the right sign. So rev-vdW-DF2 missed our pass mark (0.2 eV and 25%, with differences under 50% off and 85% right in sign). RPBE met it. Trends between faces are barely tested. No measured case had a halogen, a precursor or a large ligand, or was on Mo or a silicide.", "In all 26 whole reactions that were checked against tabulated enthalpies (of metal halides, carbonyls and RuO₄), all four methods put the way from the gaseous precursor to the film too far uphill, by a mean 1.6 to 1.9 eV a molecule (47% to 57% of the mean size). Their spread doesn't show this error, and how it's shared among the steps is unknown.", "A random 162 steps were searched again on PET-MAD alone, about three times as hard and from another seed. In rev-vdW-DF2 its top was over 0.1 eV lower (about 14% of a typical barrier) in 24, and that much higher in 11. Only 10 of the lower ones were converged saddles that lead to the products, and those were at most 0.5 eV lower.", "As a test of the program alone, VASP made r²SCAN+rVV10 single points on the same structures for 1099 steps of smaller fragments without spin. Its barriers differed from our DFT code's by a mean 0.004 eV (0.6% of their mean size), and by at most 0.03."], "outcome": "The top is a saddle that was converged on DFT's forces, with a negative curvature along its mode. DFT relaxations from its two sides gave the structures before and after it. Those could stop at 0.05 eV/Å, so either may be a shelf and no true minimum.", "top_above_the_reactants_eV": {"rev-vdW-DF2": 0.48, "r²SCAN+rVV10": 0.53, "optB88-vdW": 0.4, "RPBE": 0.44, "range": "0.13 eV, 28% of their mean size (0.13 eV without RPBE)"}, "reaction_energy_eV": {"rev-vdW-DF2": 0.23, "r²SCAN+rVV10": 0.2, "optB88-vdW": 0.21, "RPBE": 0.16, "range": "0.07 eV, 35% of their mean size (0.03 eV without RPBE)", "signs": "agree"}, "rates": {"about": "By transition-state theory, at kT/h over the highest in free energy of the top and the two sides, with no tunnelling, diffusion or count of equivalent paths. Where two fragments meet, a constant is per site, and is to be multiplied by both coverages. The adsorbate's atoms vibrate harmonically on a rigid slab, with imaginary modes and those under 50 cm⁻¹ raised to that, which understates the entropy of what is loosely bound.", "°C": [200, 300, 400], "forward": {"rev-vdW-DF2_zero_point_change_to_the_top_eV": 0.02, "rev-vdW-DF2_prefactor_over_the_top_at_300_°C_per_s": "6.4e+12", "log10_rate_constant_per_s": {"rev-vdW-DF2": [7.5, 8.4, 9.1], "r²SCAN+rVV10": [6.9, 8.0, 8.7], "optB88-vdW": [8.3, 9.1, 9.7], "RPBE": [7.9, 8.8, 9.4], "range": [1.4, 1.1, 1.0], "range_without_RPBE": [1.4, 1.1, 1.0]}}, "backward": {"rev-vdW-DF2_zero_point_change_to_the_top_eV": 0.01, "rev-vdW-DF2_prefactor_over_the_top_at_300_°C_per_s": "2.4e+12", "log10_rate_constant_per_s": {"rev-vdW-DF2": [9.5, 10.1, 10.4], "r²SCAN+rVV10": [8.7, 9.3, 9.8], "optB88-vdW": [10.2, 10.6, 10.9], "RPBE": [9.2, 9.8, 10.2], "range": [1.5, 1.3, 1.1], "range_without_RPBE": [1.5, 1.3, 1.1]}}}, "in_rev-vdW-DF2": {"apart": {"Ru(tmm)(CO)*": "Ru to 3 Ru; C to 3 Ru (×2); C to 1 Ru (×2)", "Ru(tmm)*": "Ru to 4 Ru; C to 1 Ru; C to 3 Ru; C to 2 Ru", "CO*": "C to 1 Ru"}, "along_the_path": {"before": {"eV_against_the_top_on_the_structures_mesh": -0.37, "parting_Ru1–C12_Å": 2.06, "bonded": "Ru to 3 Ru; C to 1 Ru (×3); C to 2 Ru; H to 1 Ru"}, "top": {"eV_against_the_top_on_the_structures_mesh": 0.0, "parting_Ru1–C12_Å": 2.69, "bonded": "Ru to 4 Ru; C to 1 Ru; C to 2 Ru (×2); H to 1 Ru"}, "after": {"eV_against_the_top_on_the_structures_mesh": -0.07, "parting_Ru1–C12_Å": 3.27, "bonded": "Ru to 4 Ru; C to 1 Ru; C to 2 Ru; H to 1 Ru; C to 3 Ru"}}, "at_the_top": {"bonds_to_the_slab_Å": {"Ru1–Ru(s)": [2.3, 2.35, 2.78, 3.04], "C6–Ru(s)": [2.17], "C9–Ru(s)": [2.22, 2.38], "H11–Ru(s)": [1.98], "C12–Ru(s)": [1.97, 2.2]}, "own_bonds_Å": {"Ru1–C2": 2.11, "C2–C5": 1.46, "C5–C6": 1.46, "C5–C9": 1.45, "C9–H11": 1.15, "C12–O13": 1.2}, "bader_charge_e": -0.74, "bader_charges_e": {"Ru1": 0.21, "C2": -0.19, "C5": -0.03, "C6": -0.16, "C9": -0.24, "C12": 0.61, "O13": -1.1}, "work_function_eV": {"clean": 5.3, "with_it": 4.65}, "d_band_centre_of_the_bonded_atoms_when_clean_eV": -1.46, "largest_move_of_a_slab_atom_Å": 0.19, "wavenumbers_cm-1": "114i 74 86 101 141 145 158 174 210 273 311 344 368 412 452 465 591 611 658 708 831 884 942 983 1008 1017 1091 1249 1283 1382 1399 1412 1703 2450 2913 2940 2987 3002 3038", "structure_Å": "Ru1 0.00 0.00 1.79; C2 1.04 1.27 3.10; H3 1.76 0.58 3.58; H4 0.24 1.58 3.79; C5 1.67 2.38 2.40; C6 0.98 3.65 2.21; H7 -0.01 3.70 2.68; H8 1.59 4.53 2.45; C9 3.05 2.29 1.96; H10 3.71 1.59 2.49; H11 3.56 3.32 1.98; C12 -1.40 -2.29 1.65; O13 -1.44 -2.64 2.79; Ru(s) -1.91 -1.14 0.12; Ru(s) 1.01 -1.21 0.04; Ru(s) -0.54 1.37 0.02; Ru(s) 2.23 1.27 0.16; Ru(s) 0.83 3.61 0.04; Ru(s) 3.59 3.55 0.02; Ru(s) -0.47 -3.49 0.06"}}, "run_times": ["a search for a fragment's poses with the learned potential PET-MAD (77 atoms): 253 s on 16 vCPUs (AMD EPYC).", "a search for a step's saddles with the learned potential PET-MAD, 2 runs (77 atoms): 718 to 1,186 s each on 16 vCPUs (AMD EPYC).", "rev-vdW-DF2 search for a saddle and its ends in our DFT code, with the learned potential PET-MAD choosing the steps (77 atoms): 573 s on 16 vCPUs (AMD EPYC).", "rev-vdW-DF2 relaxation of a slab in our DFT code (64 atoms): 29 s on 16 vCPUs (AMD EPYC).", "rev-vdW-DF2 single point on a slab in our DFT code, with a search for lower electronic states, 3 runs (64 to 77 atoms): 18 to 319 s each on 16 vCPUs (AMD EPYC).", "r²SCAN+rVV10 single point on a slab in our DFT code, with a search for lower electronic states, 2 runs (64 to 77 atoms): 115 to 137 s each on 16 vCPUs (AMD EPYC).", "optB88-vdW single point on a slab in our DFT code, with a search for lower electronic states, 2 runs (64 to 77 atoms): 35 to 47 s each on 16 vCPUs (AMD EPYC).", "RPBE single point on a slab in our DFT code, with a search for lower electronic states, 2 runs (64 to 77 atoms): 31 to 41 s each on 16 vCPUs (AMD EPYC).", "rev-vdW-DF2 force constants of an adsorbate by finite differences in our DFT code, 3 runs (77 atoms): 301 to 399 s each on 16 vCPUs (AMD EPYC)."]}